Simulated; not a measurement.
{"film": "amorphous In–Ga–Zn oxide (In:Ga:Zn = 1:1:4)", "defect": "one added H", "method": "Plane-wave PAW DFT in VASP 6.6.1, with the potentials In_d, Ga_d_GW, Zn, O and H, at 450 eV, in a periodic amorphous cell of about 72 metal atoms, made self-consistent at the one k-point (¼, ¼, ¼). Each run begins with a rough one in PBEsol, which in a charged cell gives a BRMIX warning, as it starts from neutral atoms. Every run is a single point at a structure that r²SCAN relaxed in our DFT code, in a cell that a learned potential had quenched. A defect's structure is a minimum from a search about one site. It needn't be the lowest there, nor its charge the stable one. The cell has one defect for about 100 O, and a uniform background cancels any charge. Its O are matched to the perfect film's by the least movement, which also names any vacant site, and a distance from the defect is from the nearest of that site and its H. r²SCAN and LAK are meta-GGAs, and HSE06 is a screened hybrid. A shift is a core electron's binding energy, as XPS sees it, less its element's mean in the perfect cell. An initial-state shift has no hole, and is that of the depth of r²SCAN's 1s level, for the metals too. A shift with the hole comes from the cost in total energy of taking an electron from one atom's O 1s, In 3d, Ga 2p or Zn 2p shell and out of the cell, while the valence electrons relax, without spin, and the atoms and the other core electrons are held. That cost less the 1s level's depth is set against its mean over eight O, or two atoms of that metal, drawn at random from the perfect cell, and the difference is added to the initial-state shift. A defect's cell is aligned with the perfect one on the levels of the half of the atoms that lie furthest from the defect. The atoms described are any hydroxyl's O, the nearest metal to any H on metal and, where electrons are trapped, the nearby metal or pair of metals whose spheres gain most s electrons in r²SCAN. Beside an H, those must also match the metals that hold the electrons in our DFT code. If that leaves no O or no metal, the most changed one is added, which is that within 4 Å whose 1s level the defect moves most, up or down. In, Ga and Zn count as bonded to O within 2.65, 2.35 and 2.5 Å, and to H within 2.45, 2.2 and 2.25, and H to O within 1.3.", "film's_making": "The film is modelled by 6 cubic, periodic and stoichiometric cells of 156 atoms, with no surface and no hydrogen of their own. A learned potential cooled each from a melt, at 10 K/ps from 1,900 to 700 K, at no pressure. 2 more of this film's cells were dropped for beginning to crystallise. r²SCAN relaxed the cells to zero pressure, though a cube keeps a shear stress of about 1 GPa, and aged them: it put a vacancy (neutral, and +2) or a proton at each O, or a hydride beside each metal atom, relaxed, undid that and relaxed again, and kept any form that was over 0.04 eV lower with no O–O or metal–metal bond. A wider search can still find lower ones. A sputtered or ALD film isn't made so, and its structure may differ.", "known_errors": "An initial-state shift can have the wrong sign beside a defect: in our first 450 or so defects, r²SCAN's hole added 0.4 to 1.0 eV at a hydroxyl, and took 0.3 to 1.0 eV from a metal with trapped electrons, 0.2 ± 0.1 from a hydride's metal and 0.1 ± 0.2 from an O beside a vacancy. Beside a charged defect that was alone, with no free carriers, the shifts would be roughly 0.2 eV higher for each positive charge and lower for each negative one, which can be 100% of them, and that isn't added. The few drawn atoms leave the zero of the shifts with a hole unsure by about 0.04 eV, or 8% of a shift of 0.5 eV. In five defects' cells, a cutoff of 600 eV or four k-points moved r²SCAN's shifts by at most 0.01 eV, or 2% of their mean size. Between gases, such shifts were within about 5% of those of PySCF with all electrons, though each metal had only two or three gases. No larger cell was tried, and no second code has repeated a film.", "lab_check": "Against hydroxyls' measured O 1s shifts in eight crystalline hydroxides and oxyhydroxides, r²SCAN's were 14% (0.16 eV) off on average, mostly too small, which passes our bar of 25%. LAK's and HSE06's were 12% off. In amorphous InGaZnO₄, ZnGa₂O₄ and ZnAl₂O₄, seven separations of O 1s from a metal's line, less the same in that metal's own oxide, were 92% (0.23 eV) off in r²SCAN, which misses that bar, though the sources themselves scatter by 0.1 to 0.3 eV. The shifts of metal–metal bonds in GaSe and InSe had the right sign and were 33% too small, but are too few for a test. No shift at a vacancy or a hydride was checked.", "series": "XPS shifts: added H atoms in amorphous In–Ga–Zn oxide (In:Ga:Zn = 1:1:4)", "cell": {"name": "cell 6, site 94", "atoms_with_no_defect": "In12 Ga12 Zn48 O84", "side_Å": 12.51, "film's_density_g/cm³": 5.7}, "charge": "−1", "hydrogen_is": "H on metal", "atoms_within_4_Å_of_the_defect_or_described_below,_by_their_numbers_in_this_cell,_xyz_in_Å": "H 156: 0.00 0.00 0.00; Zn 50: -0.35 -1.51 -0.33; Ga 16: 0.21 2.08 -0.76; O 112: -0.89 2.27 0.87; Ga 18: -0.15 1.28 2.31; O 146: 1.57 1.27 -1.72; O 152: -1.30 1.88 -1.76; O 154: 1.58 1.49 1.90; O 131: -1.57 -2.17 1.17; Ga 19: 2.84 0.24 -0.93; O 123: -1.39 -0.02 2.71; Zn 45: -2.52 1.74 -0.26; O 96: 1.12 -2.81 -0.55; O 105: -1.38 -2.01 -1.93; O 94: 2.95 -0.81 0.58; O 138: 1.14 -1.55 2.64; Ga 22: -0.70 -1.75 2.73; O 117: -3.45 0.03 -0.28; Zn 57: 1.86 -2.80 1.27; Zn 30: -2.98 -0.88 -1.95; Zn 54: -3.24 -1.01 1.40; Zn 58: 2.81 0.13 2.38; O 153: 1.27 3.61 -0.56", "about_this_form": ["This form came from a search for H on metal, which usually isn't the lowest at this charge: in r²SCAN a hydroxyl beside a metal–metal bond is often lower.", "The film doesn't go back once this defect is undone, so its changes include a lasting rearrangement."], "atoms": [{"line": "O 1s of atom 146", "is": "the most changed O within 4 Å", "neighbours_(and_how_many_O_each_metal_has)": "Ga at 1.81 Å (4 O), Ga at 1.85 Å (4 O), In at 2.52 Å (6 O)", "from_the_defect_Å": 2.66, "in_the_perfect_film": "Ga at 1.84 Å (4 O), Ga at 1.85 Å (4 O), Zn at 2.03 Å (4 O)", "moved_from_there_Å": 1.65, "initial-state_shift_in_r²SCAN_eV": -0.39, "of_which_the_change_from_the_perfect_film_eV": -0.8, "shift_with_the_hole_eV": {"r²SCAN": -0.41, "LAK": -0.4, "HSE06": -0.42}}, {"line": "Zn 2p of atom 50", "is": "the nearest metal to an H on metal", "neighbours": "O at 1.96, 1.97 and 2.04 Å; H at 1.59 Å; nearest metal Zn at 3.02 Å", "from_the_defect_Å": 1.59, "in_the_perfect_film": "O at 1.95, 1.96, 2.00 and 2.03 Å; nearest metal Zn at 3.07 Å", "moved_from_there_Å": 0.15, "initial-state_shift_in_r²SCAN_eV": 0.19, "of_which_the_change_from_the_perfect_film_eV": 0.06, "shift_with_the_hole_eV": {"r²SCAN": -0.17, "LAK": -0.19, "HSE06": -0.2}}], "other_atoms_within_4_Å": {"columns": "the atom (and its neighbours), its distance from the defect in Å, its initial-state shift in r²SCAN, and the change in that from the perfect film, in eV", "rows": ["Ga 16 (4 O) 2.22 -0.08 -0.12", "O 112 (InGa2Zn) 2.59 0.18 -0.08", "Ga 18 (4 O) 2.65 0.14 -0.04", "O 152 (GaZn2) 2.89 -0.69 -0.20", "O 154 (GaZn2) 2.89 0.02 -0.09", "O 131 (GaZn3) 2.92 -0.08 -0.32", "Ga 19 (4 O) 3.00 0.04 -0.15", "O 123 (InGa2Zn, was InGa2) 3.04 0.05 0.06", "Zn 45 (4 O) 3.07 -0.10 -0.25", "O 96 (Zn4) 3.08 -0.12 -0.12", "O 105 (InZn3) 3.11 0.22 -0.12", "O 94 (Ga2Zn2) 3.11 -0.10 -0.03", "O 138 (GaZn3) 3.27 0.08 0.11", "Ga 22 (4 O) 3.32 -0.09 0.04", "O 117 (Zn4) 3.46 0.53 -0.11", "Zn 57 (5 O) 3.60 0.01 0.10", "Zn 30 (4 O) 3.67 0.35 -0.04", "Zn 54 (5 O, was 4 O) 3.67 0.11 -0.12", "Zn 58 (5 O) 3.68 0.15 0.04", "O 153 (InGaZn) 3.87 -0.04 -0.38"]}, "initial-state_shifts_in_r²SCAN_of_the_cell's_84_O": {"mean_change_from_the_perfect_film_of_the_12_within_4_Å_eV": -0.17, "greatest_eV": {"here": 0.62, "at_the_same_sites_in_the_perfect_film": 0.64}, "number_over_+0.8_eV": {"here": 0, "at_the_same_sites_in_the_perfect_film": 0}}, "rough_addition_to_the_shifts_beside_the_defect_if_it_were_alone,_with_no_background_or_free_carriers,_as_a_point_charge_in_the_film's_calculated_static_permittivity_eV": -0.22, "mean_seconds_for_one_hole_on_16_vCPUs,_with_the_last_two_starting_from_r²SCAN's_orbitals": {"the start in PBEsol": 232, "r²SCAN": 408, "LAK": 408, "HSE06": 2326}, "run_times": ["r²SCAN ground state, with core levels and field gradients, in VASP, 2 runs (156 to 157 atoms): 617 to 728 s each on 16 vCPUs (AMD EPYC, Intel Xeon).", "single points with a core hole in r²SCAN, then LAK, then HSE06, in VASP, 2 runs (157 atoms): 3,365 to 3,387 s each on 16 vCPUs (AMD EPYC).", "LAK ground state, with core levels and field gradients, in VASP (157 atoms): 648 s on 16 vCPUs (AMD EPYC).", "HSE06 ground state, with core levels and field gradients, in VASP (157 atoms): 2,710 s on 16 vCPUs (Intel Xeon)."]}